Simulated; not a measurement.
{"material": "amorphous SiO₂/largely crystalline HfO₂ with an oxide layer of 75% Sr and 25% In", "family": "dipole layers between amorphous silica and largely crystalline hafnia", "design": {"dopant": "Sr", "codopant": "In", "share": 25}, "added_cations_1e14_per_cm2": {"In": 1.81, "Sr": 5.44}, "method": "Learned potentials made this structure. NEP89 quenched the two films, and PET-MAD relaxed them, and then, with every mass set to 25 u, melted the middle of the stack at 5000 K, held it at 3200 K for 4.5 ps, cooled it to 1400 K in 9 ps and then to 100 K, and relaxed it. r²SCAN at 500 eV (PAW, Γ point, dipole correction) then relaxed it for up to 12 steps, towards 0.12 eV/Å. Atoms tagged 0 stayed where the potentials put them, and those tagged 2 moved as one body. The undoped stacks' and crystalline oxides' values were calculated beforehand in the DFT code, with the same PAW files. A threshold shift is the vacuum step of a blank, which is the same stack with a layer of HfO₂, less this stack's.", "check_against_measurements": "This method missed its check: for six elements, differences between mean shifts were 0.32 V off, where 0.25 was allowed and predicting no change gives 0.44. That supports a large change's direction, and not its size. The other quantities are unchecked. No measured shift was compared for In. Measured with Sr alone, in other stacks: the most negative of five caps of unknown dose (Kirsch et al., Applied Physics Letters, 2008), whose shifts were 0.25 to 0.6 V in size (Sivasubramani et al., VLSI Symposium 2007).", "limits": "There is no silicon channel, gate metal or fixed charge, and the layer was put at the interface by hand. The potentials have no explicit long-range electrostatics. PET-MAD's energies favour large dipoles more than r²SCAN's do, so it probably exaggerates differences between layers. The slab's free faces can set its gap. The melt's height is fixed by an assumed volume for each oxide, which the added thickness mostly repeats.", "note": "This is one small glass. Its step scatters from glass to glass by 0.6 to 1.2 V, depending on the layer, so only the mean of many is a prediction. A state's shares are as the DFT code divides it among the atoms, and another division would give other shares.", "zero_of_the_shifts": "The blank only adds HfO₂ to HfO₂, which should shift nothing, yet its vacuum step lies 0.26 ± 0.05 V from that of the stack with no layer, for an unknown cause. So the zero of these shifts is unsure by about that much, and those from the blank were mostly more negative than the measured ones.", "threshold_shift_of_all_cells_V": {"mean": -1.067, "standard_error": 0.08, "cells": 127, "mean_from_the_stack_with_no_layer": -0.805}, "r2SCAN": {"vacuum_step_hafnia_less_silica_eV": -0.343, "slab_gap_eV": 2.727, "highest_filled_state_shares": {"O": 0.95, "Si": 0.0, "Hf": 0.04, "In": 0.0, "Sr": 0.0}, "lowest_empty_state_shares": {"O": 0.55, "Si": 0.02, "Hf": 0.02, "In": 0.37, "Sr": 0.04}, "threshold_shift_V": -1.487, "largest_force_left_eV_per_angstrom": 0.615, "dopants": {"In": {"effective_coordination_number": 3.91, "oxygen_bond_angstrom": 2.063, "share_of_its_oxygens_on_Si": 0.25, "share_of_its_oxygens_on_Hf": 0.62}, "Sr": {"effective_coordination_number": 5.12, "oxygen_bond_angstrom": 2.513, "share_of_its_oxygens_on_Si": 0.43, "share_of_its_oxygens_on_Hf": 0.52}}, "Si_O_Si_bridges": 45, "oxygens_on_one_Si": 6, "O_O_bonds": 0}, "structure_from_the_learned_potentials": {"cell_angstrom": [10.5, 10.5, 29.0], "elements": "O O Si O O Si O O O O Si Si O Si O O Si Si Si O Si O O O Si Si O O O O Si Si O O O O Si O O O O O Si O Si Si O Si O O O O Si O O O O O O O O Si O Si Si Si O O Si O O O O O Hf O O O O O O Hf Hf Hf Hf O Hf Hf O O O O O O O Hf O Hf O O O O O O Hf O Hf Hf O O Hf O Hf O O O O O Hf Hf Hf O O Hf O O O Hf O O O Hf Hf O O Hf O O O O Hf Hf O O In Sr O O O O O In Sr O O Sr Sr O Sr Sr O", "tags": "10011100110111100111001010010100011010000001010000110001011001111111010121122121211112211111222221211221122211222122111111112222111221221211222211111111111111111", "positions_angstrom": [[0.681, 6.035, 11.259], [4.109, 6.675, 7.414], [1.584, 4.051, 7.938], [8.114, 0.615, 14.081], [6.929, 6.001, 11.214], [1.368, 4.619, 11.021], [2.352, 7.379, 5.661], [8.678, 5.124, 7.554], [3.235, 2.12, 10.116], [8.796, 3.514, 9.672], [1.629, 8.667, 6.382], [8.083, 6.016, 12.348], [3.562, 6.931, 12.913], [1.784, 8.805, 9.604], [6.49, 0.322, 12.107], [1.655, 8.47, 8.008], [7.398, 9.168, 8.47], [4.083, 7.454, 11.419], [7.561, 1.34, 12.796], [4.824, 4.59, 13.347], [3.836, 0.393, 6.239], [2.869, 3.189, 7.47], [2.688, 5.306, 14.768], [0.127, 3.354, 7.773], [3.344, 5.331, 13.288], [7.943, 5.652, 6.19], [7.91, 9.407, 5.37], [0.698, 7.966, 13.2], [6.96, 10.434, 7.55], [2.951, 8.035, 10.446], [5.672, 6.67, 7.834], [6.789, 10.482, 5.93], [5.194, 10.15, 5.689], [2.2, 10.367, 9.736], [5.334, 8.482, 11.61], [5.534, 3.272, 6.596], [0.162, 7.505, 11.778], [0.074, 8.82, 5.894], [6.182, 8.06, 8.53], [6.534, 6.389, 6.503], [7.602, 4.289, 5.318], [2.514, 9.981, 5.987], [3.943, 3.288, 6.24], [4.843, 10.482, 10.086], [9.007, 8.393, 6.096], [6.018, 9.823, 10.924], [3.984, 0.674, 7.845], [2.973, 6.073, 6.408], [8.116, 2.613, 7.221], [3.692, 1.853, 5.485], [0.379, 3.318, 11.349], [1.796, 4.467, 9.501], [9.042, 3.619, 8.069], [3.614, 4.779, 5.586], [7.008, 1.477, 5.285], [4.42, 6.04, 10.734], [8.846, 6.849, 5.544], [2.493, 4.468, 12.197], [8.795, 4.544, 12.168], [8.65, 8.45, 7.695], [5.913, 5.393, 8.802], [3.584, 0.781, 9.404], [7.392, 9.598, 10.038], [9.236, 3.328, 11.216], [5.243, 3.194, 12.479], [5.772, 5.23, 10.406], [9.041, 7.271, 11.934], [5.635, 3.714, 10.977], [7.038, 2.917, 6.055], [0.444, 8.513, 10.489], [1.665, 5.462, 7.159], [4.183, 2.086, 12.796], [0.494, 6.026, 23.708], [9.356, 4.243, 18.072], [2.724, 4.261, 19.562], [8.135, 7.767, 21.7], [5.414, 0.772, 21.895], [0.118, 2.581, 16.024], [8.179, 2.516, 23.654], [4.024, 9.503, 19.872], [0.489, 2.526, 23.714], [5.253, 9.464, 18.076], [2.618, 7.787, 19.557], [0.032, 6.106, 18.265], [5.338, 6.04, 18.55], [0.487, 9.529, 23.715], [6.887, 4.267, 23.281], [7.856, 7.798, 19.581], [9.268, 9.518, 20.008], [1.335, 0.847, 17.923], [6.751, 6.03, 19.978], [6.652, 4.606, 17.833], [8.135, 4.265, 21.696], [8.179, 9.512, 23.66], [5.414, 4.272, 21.891], [1.637, 7.777, 23.286], [0.164, 0.774, 21.898], [2.737, 0.795, 19.544], [2.885, 7.783, 21.699], [4.048, 2.541, 20.022], [9.31, 0.853, 18.162], [8.135, 0.764, 21.702], [5.414, 7.775, 21.893], [9.292, 2.58, 20.065], [5.325, 2.536, 18.101], [0.162, 7.777, 21.899], [4.299, 2.522, 22.181], [6.885, 7.767, 23.284], [4.641, 9.334, 16.204], [1.518, 6.005, 19.697], [1.635, 0.777, 23.289], [8.184, 6.011, 23.655], [9.55, 2.521, 22.183], [6.615, 0.552, 17.855], [5.738, 2.52, 23.708], [2.93, 9.528, 23.659], [4.135, 4.305, 18.069], [1.53, 2.544, 19.827], [7.936, 4.318, 19.537], [0.032, 9.503, 18.314], [0.078, 2.566, 18.456], [1.285, 7.838, 17.944], [3.902, 7.51, 18.016], [7.828, 0.691, 19.586], [2.886, 4.275, 21.695], [2.935, 6.027, 23.65], [2.932, 2.53, 23.657], [9.552, 6.021, 22.182], [2.437, 0.446, 14.348], [6.812, 2.542, 19.504], [4.016, 5.992, 20.1], [9.548, 9.524, 22.186], [6.884, 0.767, 23.286], [6.74, 9.486, 19.803], [5.742, 6.02, 23.705], [4.302, 6.024, 22.177], [9.284, 6.024, 19.981], [0.164, 4.272, 21.897], [10.479, 9.624, 16.212], [1.394, 4.224, 17.884], [1.64, 4.274, 23.284], [4.298, 9.524, 22.184], [5.737, 9.52, 23.712], [2.885, 0.781, 21.702], [1.114, 4.391, 15.791], [6.439, 4.672, 15.306], [6.458, 7.692, 17.992], [4.059, 0.911, 18.009], [9.248, 7.794, 18.061], [5.829, 2.53, 16.162], [7.69, 6.184, 13.89], [1.148, 0.758, 15.792], [2.636, 8.008, 15.727], [0.099, 6.105, 16.149], [6.666, 2.704, 13.21], [2.064, 1.395, 12.023], [9.417, 7.862, 14.87], [8.714, 1.898, 11.772], [8.133, 1.503, 16.188], [4.792, 0.732, 14.78], [1.51, 9.576, 19.748]]}, "structure_after_r2SCAN": {"cell_angstrom": [10.5, 10.5, 29.0], "elements": "O O Si O O Si O O O O Si Si O Si O O Si Si Si O Si O O O Si Si O O O O Si Si O O O O Si O O O O O Si O Si Si O Si O O O O Si O O O O O O O O Si O Si Si Si O O Si O O O O O Hf O O O O O O Hf Hf Hf Hf O Hf Hf O O O O O O O Hf O Hf O O O O O O Hf O Hf Hf O O Hf O Hf O O O O O Hf Hf Hf O O Hf O O O Hf O O O Hf Hf O O Hf O O O O Hf Hf O O In Sr O O O O O In Sr O O Sr Sr O Sr Sr O", "tags": "10011100110111100111001010010100011010000001010000110001011001111111010121122121211112211111222221211221122211222122111111112222111221221211222211111111111111111", "positions_angstrom": [[0.726, 6.136, 11.336], [4.109, 6.675, 7.414], [1.584, 4.051, 7.938], [8.517, 1.009, 14.115], [7.02, 6.07, 11.085], [1.329, 4.711, 10.977], [2.352, 7.379, 5.661], [8.678, 5.124, 7.554], [3.297, 2.195, 10.003], [8.757, 3.605, 9.656], [1.629, 8.667, 6.382], [8.056, 6.08, 12.328], [3.564, 6.932, 12.843], [1.84, 8.823, 9.594], [6.774, 0.157, 12.234], [1.655, 8.47, 8.008], [7.398, 9.168, 8.47], [4.128, 7.455, 11.369], [7.694, 1.383, 12.794], [4.825, 4.605, 13.166], [3.836, 0.393, 6.239], [2.869, 3.189, 7.47], [2.688, 5.175, 14.59], [0.127, 3.354, 7.773], [3.331, 5.311, 13.128], [7.943, 5.652, 6.19], [7.91, 9.407, 5.37], [0.706, 8.211, 13.16], [6.96, 10.434, 7.55], [2.994, 7.973, 10.362], [5.672, 6.67, 7.834], [6.789, 10.482, 5.93], [5.194, 10.15, 5.689], [2.341, 10.356, 9.769], [5.356, 8.507, 11.563], [5.534, 3.272, 6.596], [0.187, 7.623, 11.79], [0.074, 8.82, 5.894], [6.182, 8.06, 8.53], [6.534, 6.389, 6.503], [7.602, 4.289, 5.318], [2.514, 9.981, 5.987], [3.943, 3.288, 6.24], [5.006, 10.641, 10.163], [9.007, 8.393, 6.096], [6.126, 9.849, 10.981], [3.984, 0.674, 7.845], [2.973, 6.073, 6.408], [8.116, 2.613, 7.221], [3.692, 1.853, 5.485], [0.328, 3.433, 11.293], [1.761, 4.552, 9.468], [9.042, 3.619, 8.069], [3.614, 4.779, 5.586], [7.008, 1.477, 5.285], [4.497, 6.021, 10.746], [8.846, 6.849, 5.544], [2.515, 4.444, 12.038], [8.759, 4.594, 12.192], [8.65, 8.45, 7.695], [5.913, 5.393, 8.802], [3.698, 0.816, 9.42], [7.45, 9.591, 10.029], [9.196, 3.412, 11.193], [5.303, 3.167, 12.43], [5.846, 5.218, 10.395], [9.077, 7.324, 12.004], [5.791, 3.697, 10.952], [7.038, 2.917, 6.055], [0.483, 8.567, 10.462], [1.665, 5.462, 7.159], [4.208, 2.08, 12.683], [0.195, 6.684, 23.305], [9.052, 4.891, 17.68], [2.394, 4.902, 19.166], [7.835, 8.425, 21.297], [5.115, 1.43, 21.492], [-0.37, 3.233, 15.658], [7.88, 3.173, 23.251], [3.726, 10.177, 19.476], [0.19, 3.184, 23.31], [4.953, 10.081, 17.71], [2.324, 8.43, 19.182], [-0.245, 6.719, 17.887], [5.036, 6.719, 18.267], [0.188, 10.186, 23.312], [6.588, 4.924, 22.878], [7.586, 8.445, 19.17], [8.976, 10.175, 19.579], [0.934, 1.422, 17.45], [6.465, 6.714, 19.647], [6.352, 5.244, 17.571], [7.836, 4.922, 21.293], [7.88, 10.17, 23.257], [5.115, 4.929, 21.488], [1.337, 8.435, 22.883], [-0.135, 1.432, 21.494], [2.376, 1.426, 19.123], [2.585, 8.441, 21.296], [3.741, 3.208, 19.62], [8.912, 1.501, 17.619], [7.835, 1.421, 21.298], [5.115, 8.432, 21.49], [9.007, 3.18, 19.634], [5.0, 3.207, 17.865], [-0.137, 8.434, 21.496], [4.0, 3.18, 21.778], [6.586, 8.425, 22.881], [4.354, 9.976, 15.844], [1.215, 6.62, 19.316], [1.335, 1.434, 22.886], [7.885, 6.669, 23.252], [9.251, 3.179, 21.78], [6.222, 1.333, 17.494], [5.439, 3.178, 23.305], [2.631, 10.186, 23.256], [3.831, 5.034, 17.712], [1.222, 3.153, 19.395], [7.66, 4.976, 19.172], [-0.249, 10.129, 17.914], [-0.234, 3.157, 18.002], [0.99, 8.457, 17.614], [3.644, 8.198, 17.689], [7.537, 1.36, 19.152], [2.586, 4.932, 21.292], [2.636, 6.684, 23.247], [2.633, 3.187, 23.254], [9.253, 6.678, 21.779], [1.774, 0.904, 14.12], [6.523, 3.206, 19.213], [3.682, 6.661, 19.735], [9.249, 10.181, 21.783], [6.584, 1.424, 22.883], [6.462, 10.135, 19.338], [5.442, 6.678, 23.302], [4.003, 6.681, 21.774], [8.998, 6.675, 19.592], [-0.135, 4.929, 21.494], [10.23, 9.963, 15.858], [1.088, 4.816, 17.493], [1.34, 4.932, 22.881], [3.998, 10.182, 21.781], [5.438, 10.177, 23.309], [2.586, 1.438, 21.299], [0.785, 4.929, 15.412], [5.607, 5.669, 15.287], [6.181, 8.314, 17.579], [3.68, 1.61, 17.59], [8.942, 8.372, 17.633], [5.355, 3.384, 15.879], [7.505, 6.3, 13.805], [0.097, 1.28, 15.162], [2.082, 8.819, 15.268], [-0.053, 6.719, 15.77], [6.693, 2.644, 13.192], [1.996, 1.53, 11.847], [9.037, 8.275, 14.663], [8.708, 1.945, 11.648], [7.589, 2.55, 15.779], [3.854, 1.627, 15.095], [1.208, 10.226, 19.372]]}, "run_times": ["melt and quench of 2 cells with the learned potential PET-MAD, 64 runs (161 atoms): 3,834 to 8,552 s each on 4 vCPUs (AMD EPYC).", "r²SCAN relaxation, 128 runs (161 atoms): 103 to 1,333 s each on 16 vCPUs (AMD EPYC, Intel Xeon).", "HSE06 single point, 4 runs (161 atoms): 414 to 574 s each on 16 vCPUs (AMD EPYC)."]}